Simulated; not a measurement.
{"material": "amorphous Si₀.₈B₀.₂O₁.₉ on Si", "family": "amorphous insulators on silicon, germanium and other cubic channels", "design": {"channel": "Si", "host": "Si", "guest": "B", "share": 0.2, "nitrogen": 0}, "what": "one periodic stack of amorphous Si₀.₈B₀.₂O₁.₉ and Si(001), with two interfaces", "formula": "B8O92Si120", "method": "A stack is periodic, with two abrupt interfaces on Si(001), and has no native oxide, interlayer, hydrogen or fixed charge. The insulator has just enough extra anions to take the electrons of the faces' cut bonds. The insulator was melted and quenched between the faces by the learned potential PET-MAD, with every mass set to 25 u, under restraints that keep the channel whole, its back bonds free of anions, the anions apart and the film unpolarised. Then r²SCAN relaxed it for up to about eight steps at one k-point, with the channel's inner planes held, and lined up the two sides by the potentials at their atoms. The insulator's edges are medians over 6 cells of the glass alone, which PET-MAD quenched and r²SCAN relaxed. They are from PBE0 with 1/ε∞ of exact exchange, in one snapshot of PET-MAD's zero-point and 300 K vibrations. The channel's edges are HSE06's at r²SCAN's lattice, with the valence edge raised as spin–orbit coupling raises r²SCAN's. The code is our DFT code, but for the channel's lattice and spin–orbit shift and the glass's ε∞, which are VASP's.", "check_against_measurements": {"summary": "This method failed its check, against internal photoemission from one group on 12 channels and photoemission from seven groups on silicon. Between channels, a change in the insulator's conduction edge over the channel's valence edge was 0.68 eV off (root mean square), where 0.5 was allowed and predicting no change gives 0.70. A change of insulator was 0.69 eV off for electrons, against 0.64, and 0.87 for holes, against 0.92. Without silica, both were about twice as far off as predicting no change. Against internal photoemission, the conduction edges of insulators other than silica lay 0.5 eV too low on silicon, on average, and 0.5 eV too high on germanium. Barriers for holes were 0.7 eV too high on average, and Al₂O₃'s and HfO₂'s on silicon 0.9 to 2.3 eV too high. Nine of the alloy channels weren't compared, SiGe among them. The channel's gap, which the barrier for electrons subtracts, is unchecked, as are the density, the permittivity and the bonds.", "properties": {}}, "caveats": ["The potential feels no long-range field, and it sets where the ions near the interface end up, and so the interface's dipole. Melting eight pairs again in r²SCAN moved their mean barriers by up to 0.7 eV, and the standard errors leave that out.", "A stack has a gap if r²SCAN gives it over 0.3 eV at its one k-point. The others are averaged in, and the mean is unsound if they are the majority.", "By our own rule, a cell is partly crystallised if its cations' strongest Bragg peak is over half a perfect crystal's. Glassy ones have 0.15 to 0.4 of it, and some lie between.", "The hybrid's gaps of these glasses can miss those of real films by about 2 eV either way. Silica's is 9.9 eV against a measured 8.9 (Afanas'ev and Stesmans, 2000)."], "against_photoemission": "This very pair wasn't compared. In the check's SiO₂ on Si, the insulator's conduction edge over the channel's valence edge is 0.11 eV below the median of 3 series of measurements (whose values span 0.2 eV), and the barrier for holes is 1.13 eV above the median of 5 series of measurements (whose values span 0.5 eV). This design may miss by another amount.", "this_stack": {"electron_barrier_ev": 3.418, "hole_barrier_ev": 5.581, "r2scan_gap_at_one_k_point_ev": 1.009}, "mean_of_all_stacks": {"electron_barrier_ev": 3.015, "hole_barrier_ev": 5.987, "percent_with_a_gap": 100.0}, "partly_crystallised": false, "strongest_bragg_peak_of_the_cations": 0.196, "mean_atom_of_the_channel_faces": {"bonds_to_insulator_anions": 2.062, "bonds_to_insulator_cations": 0.062, "bonds_along_the_face": 0.0, "share_with_under_four_bonds": 0.062}, "largest_force_left_ev_angstrom": 0.059, "quench_ps": 13.8, "structure_from_learned_potential": {"lattice_angstrom": [[10.88, 0.0, 0.0], [0.0, 10.88, 0.0], [0.0, 0.0, 30.928]], "sites_fractional": [["Si", 0.0212, 0.0176, 0.4419], ["Si", 0.2319, 0.2178, 0.4395], ["Si", 0.9773, 0.4642, 0.4401], ["Si", 0.2958, 0.7718, 0.447], ["Si", 0.4904, 0.9621, 0.4179], ["Si", 0.7628, 0.2655, 0.4299], ["Si", 0.5169, 0.5264, 0.4377], ["Si", 0.7503, 0.6812, 0.4586], ["Si", 0.128, 0.3675, 0.397], ["Si", 0.3757, 0.1253, 0.3926], ["Si", 0.1328, 0.8696, 0.4025], ["Si", 0.3746, 0.6292, 0.3958], ["Si", 0.6249, 0.3863, 0.3926], ["Si", 0.8797, 0.1182, 0.3944], ["Si", 0.6572, 0.8561, 0.3969], ["Si", 0.8779, 0.6228, 0.3994], ["Si", 0.0015, 0.2488, 0.3513], ["Si", 0.2465, 0.9945, 0.3521], ["Si", 0.0035, 0.7509, 0.3555], ["Si", 0.2488, 0.5001, 0.3532], ["Si", 0.5013, 0.2542, 0.3512], ["Si", 0.7505, 0.9987, 0.3512], ["Si", 0.5033, 0.7549, 0.3526], ["Si", 0.7545, 0.5067, 0.3509], ["Si", 0.125, 0.125, 0.3078], ["Si", 0.375, 0.375, 0.3078], ["Si", 0.125, 0.625, 0.3078], ["Si", 0.375, 0.875, 0.3078], ["Si", 0.625, 0.125, 0.3078], ["Si", 0.875, 0.375, 0.3078], ["Si", 0.625, 0.625, 0.3078], ["Si", 0.875, 0.875, 0.3078], ["Si", 0.0, 0.0, 0.2638], ["Si", 0.25, 0.25, 0.2638], ["Si", 0.0, 0.5, 0.2638], ["Si", 0.25, 0.75, 0.2638], ["Si", 0.5, 0.0, 0.2638], ["Si", 0.75, 0.25, 0.2638], ["Si", 0.5, 0.5, 0.2638], ["Si", 0.75, 0.75, 0.2638], ["Si", 0.125, 0.375, 0.2199], ["Si", 0.375, 0.125, 0.2199], ["Si", 0.125, 0.875, 0.2199], ["Si", 0.375, 0.625, 0.2199], ["Si", 0.625, 0.375, 0.2199], ["Si", 0.875, 0.125, 0.2199], ["Si", 0.625, 0.875, 0.2199], ["Si", 0.875, 0.625, 0.2199], ["Si", 0.0, 0.25, 0.1759], ["Si", 0.25, 0.0, 0.1759], ["Si", 0.0, 0.75, 0.1759], ["Si", 0.25, 0.5, 0.1759], ["Si", 0.5, 0.25, 0.1759], ["Si", 0.75, 0.0, 0.1759], ["Si", 0.5, 0.75, 0.1759], ["Si", 0.75, 0.5, 0.1759], ["Si", 0.125, 0.125, 0.1319], ["Si", 0.375, 0.375, 0.1319], ["Si", 0.125, 0.625, 0.1319], ["Si", 0.375, 0.875, 0.1319], ["Si", 0.625, 0.125, 0.1319], ["Si", 0.875, 0.375, 0.1319], ["Si", 0.625, 0.625, 0.1319], ["Si", 0.875, 0.875, 0.1319], ["Si", 0.9966, 0.9999, 0.0908], ["Si", 0.2513, 0.2528, 0.0875], ["Si", 0.9994, 0.4999, 0.0862], ["Si", 0.2489, 0.7539, 0.0874], ["Si", 0.4959, 0.0017, 0.0867], ["Si", 0.7395, 0.2603, 0.0883], ["Si", 0.4973, 0.499, 0.0869], ["Si", 0.7493, 0.7536, 0.088], ["Si", 0.1306, 0.3761, 0.0414], ["Si", 0.3635, 0.1201, 0.0422], ["Si", 0.1267, 0.8899, 0.0467], ["Si", 0.3717, 0.6224, 0.0432], ["Si", 0.6193, 0.3811, 0.0388], ["Si", 0.8676, 0.1281, 0.051], ["Si", 0.6223, 0.8749, 0.0427], ["Si", 0.8736, 0.6325, 0.0435], ["Si", 0.015, 0.2207, 0.0084], ["Si", 0.2228, 0.0272, 0.9899], ["Si", 0.0137, 0.7551, 0.0036], ["Si", 0.2172, 0.538, 0.996], ["Si", 0.4882, 0.2447, 0.998], ["Si", 0.7281, 0.0304, 0.0056], ["Si", 0.5249, 0.7188, 0.0024], ["Si", 0.7395, 0.5263, 0.9969], ["O", 0.2493, 0.889, 0.9675], ["O", 0.245, 0.53, 0.9437], ["O", 0.7299, 0.6242, 0.6863], ["O", 0.2839, 0.1021, 0.9488], ["O", 0.5317, 0.0346, 0.6291], ["O", 0.8185, 0.9458, 0.5565], ["O", 0.3458, 0.3943, 0.813], ["Si", 0.0794, 0.7227, 0.5764], ["Si", 0.5371, 0.9801, 0.8808], ["O", 0.3985, 0.1561, 0.6723], ["Si", 0.3513, 0.8365, 0.9342], ["O", 0.9528, 0.3511, 0.8914], ["B", 0.3123, 0.7339, 0.5413], ["O", 0.5148, 0.786, 0.7587], ["O", 0.6172, 0.5976, 0.5438], ["O", 0.0536, 0.3311, 0.5473], ["B", 0.0041, 0.3674, 0.6723], ["O", 0.0373, 0.503, 0.4866], ["O", 0.7756, 0.0328, 0.9542], ["Si", 0.6289, 0.709, 0.7806], ["Si", 0.1972, 0.4573, 0.7267], ["B", 0.8479, 0.0429, 0.5826], ["Si", 0.3595, 0.3812, 0.5091], ["Si", 0.619, 0.1324, 0.6022], ["O", 0.2885, 0.3393, 0.7333], ["O", 0.002, 0.9996, 0.6491], ["O", 0.0214, 0.8458, 0.7108], ["O", 0.604, 0.6438, 0.4521], ["O", 0.2155, 0.773, 0.5654], ["O", 0.4681, 0.5223, 0.7095], ["O", 0.6198, 0.7108, 0.6162], ["O", 0.0616, 0.0835, 0.7236], ["O", 0.0542, 0.7659, 0.626], ["O", 0.3039, 0.2671, 0.482], ["Si", 0.9791, 0.8535, 0.6595], ["Si", 0.7009, 0.2325, 0.5178], ["B", 0.3775, 0.6027, 0.6978], ["Si", 0.9811, 0.7857, 0.9056], ["Si", 0.2112, 0.4539, 0.8196], ["O", 0.5954, 0.1087, 0.8975], ["O", 0.0456, 0.8981, 0.8791], ["O", 0.0808, 0.574, 0.569], ["O", 0.8492, 0.2101, 0.5175], ["O", 0.3585, 0.1639, 0.7877], ["O", 0.8371, 0.8149, 0.6494], ["Si", 0.8482, 0.4401, 0.6114], ["Si", 0.3799, 0.3044, 0.773], ["O", 0.1827, 0.2876, 0.9103], ["Si", 0.0582, 0.1224, 0.6725], ["O", 0.6444, 0.7173, 0.8328], ["O", 0.2885, 0.74, 0.9019], ["O", 0.9621, 0.9603, 0.4857], ["O", 0.7887, 0.9097, 0.8216], ["Si", 0.0914, 0.9982, 0.8432], ["Si", 0.5313, 0.6313, 0.5843], ["B", 0.797, 0.8847, 0.778], ["O", 0.611, 0.1438, 0.9835], ["O", 0.0417, 0.1331, 0.8602], ["O", 0.569, 0.2688, 0.6161], ["O", 0.4349, 0.9585, 0.6962], ["O", 0.4189, 0.9441, 0.9085], ["O", 0.9408, 0.2924, 0.9711], ["O", 0.4292, 0.3303, 0.5511], ["O", 0.4792, 0.5056, 0.6075], ["Si", 0.3144, 0.2203, 0.9208], ["O", 0.6869, 0.4216, 0.7099], ["Si", 0.4936, 0.8257, 0.7078], ["O", 0.6692, 0.208, 0.4673], ["O", 0.4521, 0.4592, 0.479], ["O", 0.1137, 0.3462, 0.8307], ["Si", 0.7069, 0.7473, 0.6572], ["O", 0.6205, 0.1423, 0.5486], ["Si", 0.4552, 0.3579, 0.602], ["O", 0.6319, 0.6255, 0.9846], ["Si", 0.36, 0.0921, 0.8332], ["Si", 0.7344, 0.5151, 0.533], ["Si", 0.5721, 0.4602, 0.7398], ["O", 0.4195, 0.2896, 0.9524], ["O", 0.9656, 0.8128, 0.9573], ["O", 0.2472, 0.4665, 0.525], ["O", 0.0544, 0.9515, 0.7948], ["O", 0.8086, 0.4832, 0.9514], ["O", 0.3708, 0.1887, 0.8736], ["Si", 0.9401, 0.2392, 0.5578], ["Si", 0.2043, 0.6181, 0.903], ["O", 0.0737, 0.4042, 0.7062], ["O", 0.6445, 0.8832, 0.8896], ["O", 0.3299, 0.3192, 0.6283], ["O", 0.1106, 0.6424, 0.9956], ["O", 0.8477, 0.7555, 0.8846], ["O", 0.9744, 0.2459, 0.6667], ["Si", 0.1005, 0.469, 0.5326], ["O", 0.76, 0.0864, 0.611], ["O", 0.794, 0.564, 0.4889], ["O", 0.2398, 0.0084, 0.8412], ["O", 0.1895, 0.1637, 0.6527], ["O", 0.6274, 0.838, 0.6865], ["O", 0.6821, 0.3765, 0.5291], ["O", 0.2962, 0.7249, 0.4967], ["O", 0.2255, 0.5489, 0.8583], ["O", 0.1256, 0.121, 0.4556], ["Si", 0.073, 0.275, 0.8739], ["O", 0.484, 0.0066, 0.833], ["O", 0.7223, 0.4598, 0.637], ["O", 0.4606, 0.7681, 0.9592], ["O", 0.0899, 0.103, 0.9893], ["O", 0.7531, 0.7757, 0.762], ["O", 0.4194, 0.7068, 0.5623], ["O", 0.169, 0.5156, 0.7743], ["B", 0.4569, 0.0474, 0.6655], ["O", 0.8405, 0.53, 0.5697], ["Si", 0.0024, 0.9614, 0.7453], ["Si", 0.8875, 0.8702, 0.5183], ["B", 0.7142, 0.5028, 0.6779], ["O", 0.3965, 0.8861, 0.4488], ["O", 0.062, 0.661, 0.9031], ["Si", 0.687, 0.1412, 0.9352], ["O", 0.8541, 0.9676, 0.7517], ["O", 0.9808, 0.7768, 0.542], ["O", 0.5213, 0.3349, 0.7612], ["O", 0.9608, 0.4577, 0.6451], ["O", 0.9615, 0.102, 0.5765], ["O", 0.8723, 0.3578, 0.4473], ["O", 0.6153, 0.5634, 0.7738], ["O", 0.4036, 0.7217, 0.6872], ["B", 0.3048, 0.214, 0.6515], ["Si", 0.7355, 0.8121, 0.8572], ["O", 0.8519, 0.3044, 0.5925], ["Si", 0.8646, 0.3548, 0.9332], ["O", 0.2583, 0.5633, 0.6968], ["O", 0.7452, 0.2701, 0.9232], ["O", 0.7838, 0.7994, 0.4895]]}, "structure_after_r2scan": {"lattice_angstrom": [[10.88, 0.0, 0.0], [0.0, 10.88, 0.0], [0.0, 0.0, 30.928]], "sites_fractional": [["Si", 0.0242, 0.0134, 0.4411], ["Si", 0.2336, 0.2127, 0.4385], ["Si", 0.9809, 0.4569, 0.4396], ["Si", 0.2988, 0.7679, 0.4458], ["Si", 0.4918, 0.9595, 0.4182], ["Si", 0.7667, 0.2607, 0.4291], ["Si", 0.5211, 0.522, 0.4374], ["Si", 0.7552, 0.6737, 0.4577], ["Si", 0.1309, 0.3632, 0.3965], ["Si", 0.3784, 0.1226, 0.3926], ["Si", 0.1353, 0.866, 0.4023], ["Si", 0.3778, 0.6249, 0.3957], ["Si", 0.6281, 0.3825, 0.3926], ["Si", 0.8813, 0.1128, 0.3941], ["Si", 0.6576, 0.854, 0.3961], ["Si", 0.8827, 0.6167, 0.3998], ["Si", 0.0008, 0.2469, 0.3511], ["Si", 0.2471, 0.9933, 0.3518], ["Si", 0.0027, 0.7496, 0.3553], ["Si", 0.2491, 0.4987, 0.3529], ["Si", 0.5015, 0.2538, 0.3509], ["Si", 0.7492, 0.9976, 0.3505], ["Si", 0.503, 0.7536, 0.3522], ["Si", 0.7552, 0.5059, 0.3509], ["Si", 0.125, 0.125, 0.3078], ["Si", 0.375, 0.375, 0.3078], ["Si", 0.125, 0.625, 0.3078], ["Si", 0.375, 0.875, 0.3078], ["Si", 0.625, 0.125, 0.3078], ["Si", 0.875, 0.375, 0.3078], ["Si", 0.625, 0.625, 0.3078], ["Si", 0.875, 0.875, 0.3078], ["Si", 0.0, 0.0, 0.2638], ["Si", 0.25, 0.25, 0.2638], ["Si", 0.0, 0.5, 0.2638], ["Si", 0.25, 0.75, 0.2638], ["Si", 0.5, 0.0, 0.2638], ["Si", 0.75, 0.25, 0.2638], ["Si", 0.5, 0.5, 0.2638], ["Si", 0.75, 0.75, 0.2638], ["Si", 0.125, 0.375, 0.2199], ["Si", 0.375, 0.125, 0.2199], ["Si", 0.125, 0.875, 0.2199], ["Si", 0.375, 0.625, 0.2199], ["Si", 0.625, 0.375, 0.2199], ["Si", 0.875, 0.125, 0.2199], ["Si", 0.625, 0.875, 0.2199], ["Si", 0.875, 0.625, 0.2199], ["Si", 0.0, 0.25, 0.1759], ["Si", 0.25, 0.0, 0.1759], ["Si", 0.0, 0.75, 0.1759], ["Si", 0.25, 0.5, 0.1759], ["Si", 0.5, 0.25, 0.1759], ["Si", 0.75, 0.0, 0.1759], ["Si", 0.5, 0.75, 0.1759], ["Si", 0.75, 0.5, 0.1759], ["Si", 0.125, 0.125, 0.1319], ["Si", 0.375, 0.375, 0.1319], ["Si", 0.125, 0.625, 0.1319], ["Si", 0.375, 0.875, 0.1319], ["Si", 0.625, 0.125, 0.1319], ["Si", 0.875, 0.375, 0.1319], ["Si", 0.625, 0.625, 0.1319], ["Si", 0.875, 0.875, 0.1319], ["Si", 0.9982, 0.9975, 0.0909], ["Si", 0.2532, 0.2508, 0.0873], ["Si", 0.0012, 0.4987, 0.0865], ["Si", 0.2492, 0.7526, 0.0874], ["Si", 0.4982, 0.9997, 0.087], ["Si", 0.7407, 0.2582, 0.0883], ["Si", 0.4988, 0.4981, 0.0869], ["Si", 0.7507, 0.7518, 0.0878], ["Si", 0.1314, 0.3748, 0.0415], ["Si", 0.3663, 0.1166, 0.0426], ["Si", 0.1268, 0.8875, 0.0459], ["Si", 0.3739, 0.6225, 0.043], ["Si", 0.6214, 0.379, 0.0387], ["Si", 0.8705, 0.1271, 0.0514], ["Si", 0.6231, 0.8723, 0.0421], ["Si", 0.8756, 0.6292, 0.0436], ["Si", 0.0183, 0.2172, 0.0085], ["Si", 0.2269, 0.0183, 0.9926], ["Si", 0.0154, 0.7501, 0.0038], ["Si", 0.22, 0.5353, 0.9966], ["Si", 0.491, 0.2405, 0.9993], ["Si", 0.7326, 0.0279, 0.006], ["Si", 0.529, 0.7143, 0.0015], ["Si", 0.7434, 0.5214, 0.9976], ["O", 0.2598, 0.8797, 0.9697], ["O", 0.2476, 0.5228, 0.9442], ["O", 0.7384, 0.615, 0.6849], ["O", 0.2845, 0.0895, 0.9488], ["O", 0.5385, 0.0271, 0.6285], ["O", 0.826, 0.9358, 0.5563], ["O", 0.3529, 0.3904, 0.8126], ["Si", 0.0853, 0.7132, 0.5756], ["Si", 0.5403, 0.9744, 0.8814], ["O", 0.4083, 0.1491, 0.6727], ["Si", 0.3553, 0.8278, 0.9346], ["O", 0.9559, 0.3432, 0.8908], ["B", 0.3179, 0.7254, 0.5402], ["O", 0.5199, 0.7777, 0.758], ["O", 0.6237, 0.5878, 0.5436], ["O", 0.0591, 0.3222, 0.5463], ["B", 0.0124, 0.3581, 0.6713], ["O", 0.0417, 0.4954, 0.4863], ["O", 0.7794, 0.0304, 0.9545], ["Si", 0.6341, 0.7022, 0.7804], ["Si", 0.2021, 0.4482, 0.7273], ["B", 0.8549, 0.0337, 0.5818], ["Si", 0.3641, 0.3742, 0.5082], ["Si", 0.6258, 0.1239, 0.6012], ["O", 0.2945, 0.3311, 0.7334], ["O", 0.0114, 0.9897, 0.6481], ["O", 0.0268, 0.837, 0.7103], ["O", 0.6077, 0.6384, 0.453], ["O", 0.2218, 0.7627, 0.5651], ["O", 0.4759, 0.5153, 0.7085], ["O", 0.6244, 0.7025, 0.6156], ["O", 0.0673, 0.0742, 0.7228], ["O", 0.0591, 0.756, 0.6252], ["O", 0.3064, 0.2613, 0.4811], ["Si", 0.9857, 0.8443, 0.6589], ["Si", 0.7065, 0.2231, 0.5168], ["B", 0.3833, 0.5947, 0.6979], ["Si", 0.9853, 0.7776, 0.9055], ["Si", 0.2164, 0.4452, 0.8203], ["O", 0.5954, 0.1033, 0.8989], ["O", 0.051, 0.8881, 0.8783], ["O", 0.0856, 0.5645, 0.5688], ["O", 0.8545, 0.1988, 0.5169], ["O", 0.3643, 0.1583, 0.7884], ["O", 0.8429, 0.8077, 0.6487], ["Si", 0.8547, 0.4297, 0.6105], ["Si", 0.3862, 0.2979, 0.7733], ["O", 0.1839, 0.2785, 0.9118], ["Si", 0.0676, 0.112, 0.6717], ["O", 0.6485, 0.7126, 0.8324], ["O", 0.2882, 0.734, 0.9022], ["O", 0.9671, 0.9539, 0.4852], ["O", 0.7933, 0.903, 0.8207], ["Si", 0.0961, 0.9894, 0.843], ["Si", 0.5365, 0.6227, 0.5834], ["B", 0.8021, 0.8772, 0.7773], ["O", 0.6143, 0.1419, 0.9839], ["O", 0.0463, 0.1238, 0.8603], ["O", 0.5759, 0.2608, 0.6148], ["O", 0.4426, 0.9503, 0.6955], ["O", 0.4221, 0.9349, 0.9081], ["O", 0.944, 0.2826, 0.9699], ["O", 0.4337, 0.3215, 0.5501], ["O", 0.4847, 0.4969, 0.6067], ["Si", 0.315, 0.2094, 0.9223], ["O", 0.694, 0.414, 0.7098], ["Si", 0.4995, 0.817, 0.7071], ["O", 0.6737, 0.2013, 0.4665], ["O", 0.4573, 0.4532, 0.4788], ["O", 0.1229, 0.3343, 0.8314], ["Si", 0.7133, 0.7383, 0.6562], ["O", 0.6263, 0.1325, 0.5477], ["Si", 0.4612, 0.3494, 0.6008], ["O", 0.6373, 0.6213, 0.9846], ["Si", 0.3636, 0.0852, 0.8338], ["Si", 0.7402, 0.5055, 0.5321], ["Si", 0.5785, 0.453, 0.7393], ["O", 0.4207, 0.28, 0.9532], ["O", 0.9698, 0.8076, 0.9569], ["O", 0.2527, 0.4595, 0.5249], ["O", 0.0577, 0.9433, 0.7944], ["O", 0.8139, 0.477, 0.9524], ["O", 0.37, 0.1806, 0.8744], ["Si", 0.9462, 0.2295, 0.5567], ["Si", 0.2066, 0.6105, 0.9035], ["O", 0.0805, 0.3962, 0.7053], ["O", 0.6508, 0.8802, 0.8891], ["O", 0.3375, 0.3096, 0.6279], ["O", 0.1139, 0.6399, 0.9945], ["O", 0.8518, 0.7495, 0.884], ["O", 0.9857, 0.2361, 0.6654], ["Si", 0.1057, 0.4606, 0.5318], ["O", 0.7665, 0.0776, 0.6102], ["O", 0.7981, 0.5554, 0.4881], ["O", 0.2444, 0.999, 0.8397], ["O", 0.2001, 0.1513, 0.6525], ["O", 0.6333, 0.8274, 0.6859], ["O", 0.6888, 0.3666, 0.529], ["O", 0.3012, 0.7188, 0.4959], ["O", 0.2286, 0.5407, 0.8588], ["O", 0.1262, 0.1183, 0.4557], ["Si", 0.0768, 0.2657, 0.8747], ["O", 0.4887, 0.0015, 0.8334], ["O", 0.7299, 0.4484, 0.6367], ["O", 0.4675, 0.7557, 0.9567], ["O", 0.0962, 0.102, 0.9902], ["O", 0.7582, 0.7679, 0.7614], ["O", 0.4256, 0.6984, 0.5611], ["O", 0.1716, 0.5049, 0.7748], ["B", 0.4652, 0.0397, 0.6652], ["O", 0.8465, 0.5197, 0.569], ["Si", 0.0076, 0.9528, 0.7449], ["Si", 0.8941, 0.8616, 0.5174], ["B", 0.7222, 0.4933, 0.6773], ["O", 0.3971, 0.8836, 0.4486], ["O", 0.0635, 0.6513, 0.903], ["Si", 0.6895, 0.1378, 0.9355], ["O", 0.8591, 0.9593, 0.7506], ["O", 0.9884, 0.7685, 0.5408], ["O", 0.5272, 0.328, 0.7608], ["O", 0.9674, 0.4474, 0.6441], ["O", 0.9684, 0.0929, 0.5758], ["O", 0.8758, 0.3509, 0.448], ["O", 0.621, 0.5565, 0.7733], ["O", 0.4083, 0.7137, 0.6868], ["B", 0.3141, 0.2049, 0.6515], ["Si", 0.74, 0.8072, 0.8569], ["O", 0.8585, 0.294, 0.5918], ["Si", 0.8677, 0.3488, 0.933], ["O", 0.2645, 0.5551, 0.6982], ["O", 0.7471, 0.2661, 0.9226], ["O", 0.7899, 0.7908, 0.4891]]}, "definitions": "The barrier for holes is the channel's valence edge less the insulator's, and that for electrons is the insulator's conduction edge less the channel's. By our own rule, the glass's valence edge passes over one filled level for every 20 anions, which in oxides usually puts it 0.2 to 0.7 eV under the highest, and with nitrogen can put it further. Its conduction edge passes over up to as many empty levels that are spread over fewer than ten atoms.", "run_times": ["r²SCAN and HSE06 on the channel's crystal in our DFT code (8 atoms): 26 s on 16 vCPUs (Intel Xeon).", "melt, quench and vibrations of the glass with PET-MAD, 6 runs (116 atoms): 1,017 to 2,958 s each on 4 vCPUs (AMD EPYC, Intel Xeon).", "r²SCAN relaxation of the glass in our DFT code, 6 runs (116 atoms): 87 to 425 s each on 16 vCPUs (AMD EPYC, Intel Xeon).", "levels of the glass in our DFT code, once with HSE06 and twice with dielectric-dependent PBE0, 6 runs (116 atoms): 215 to 599 s each on 16 vCPUs (AMD EPYC, Intel Xeon).", "melt and quench of the insulator on the channel with PET-MAD, 10 runs (220 atoms): 550 to 1,357 s each on 16 vCPUs (AMD EPYC, Intel Xeon).", "r²SCAN relaxation of the stack in our DFT code, 10 runs (220 atoms): 122 to 231 s each on 16 vCPUs (Intel Xeon)."]}